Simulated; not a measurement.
{"formula": "Sr2In2Bi3", "space_group": "C2/m", "property": "relaxed structure and formation energy", "method": {"name": "r²SCAN+rVV10", "program": "our DFT code"}, "notes": ["The values with spin–orbit coupling rest on a further run, with no atom moved. All the others leave it out. In our tests on six compounds, our DFT code and VASP differed by 0.01 eV per atom on average in the coupling's effect on the formation energy.", "The hull is built from a list of measured and predicted phases of these elements, in the same method. Most of those were relaxed by a learned potential and then loosely by DFT, which in a few left the potential's cell as it was.", "Without spin–orbit coupling, which lowers free atoms of Tl, Pb, Bi and Po, the cohesive energy is too high.", "The states at the Fermi level are averaged over about 0.1 eV.", "A label such as Sr1 counts that element's sites, in the structure's order.", "The formation energy is relative to fcc Sr (ferromagnetic in r²SCAN+rVV10, unlike the real metal; the moments lower that metal by about 8 meV per Sr atom), fcc In and rhombohedral Bi.", "Our list of phases has no other structure of this formula, so none was compared."], "structure": {"cell": {"a": 17.102, "b": 4.787, "c": 14.507, "beta": 125.66}, "sites": [["Sr", "4i", 0.0919, 0, 0.3305], ["Sr", "4i", 0.1409, 0, 0.0486], ["In", "4i", 0.2463, 0, 0.6896], ["In", "4i", 0.4283, 0, 0.329], ["Bi", "4i", 0.1661, 0, 0.8276], ["Bi", "4i", 0.3468, 0, 0.4651], ["Bi", "4i", 0.4547, 0, 0.8621]], "relaxed_in": "r²SCAN+rVV10", "before_relaxation": {"source": "a calculated one from the Alexandria database", "space_group": "C2/m", "cell": {"a": 17.288, "b": 4.917, "c": 14.522, "beta": 125.52}, "sites": [["Sr", "4i", 0.0889, 0, 0.3268], ["Sr", "4i", 0.145, 0, 0.0539], ["In", "4i", 0.2462, 0, 0.6859], ["In", "4i", 0.4275, 0, 0.3298], ["Bi", "4i", 0.1657, 0, 0.8276], ["Bi", "4i", 0.3468, 0, 0.4695], ["Bi", "4i", 0.4581, 0, 0.8674]]}}, "values": {"formation_energy_eV_per_atom": -0.602, "energy_above_hull_meV_per_atom": 51, "cohesive_energy_eV_per_atom": 3.01, "band_gap_eV": 0.0, "states_at_fermi_level_per_eV_per_atom": 0.19, "unenhanced_sommerfeld_coefficient_mJ_per_K2_per_mol_of_atoms": 0.45, "density_g_per_cm3": 7.1, "volume_Å3_per_atom": 34.47, "magnetic_order": "none", "formation_energy_with_spin_orbit_eV_per_atom": -0.592, "band_gap_with_spin_orbit_eV": 0.0, "states_at_fermi_level_with_spin_orbit_per_eV_per_atom": 0.22, "dimensions_of_bonding": 3, "is_polar": false, "nearest_neighbours_Å": {"In–Bi": 2.93, "Sr–Bi": 3.4}, "neighbours": {"Sr1": "6 Bi at 3.40 to 3.60 Å and 4 In (2 at 3.67 and 2 at 3.80 Å)", "Sr2": "7 Bi at 3.48 to 3.63 Å and 2 In at 3.92 Å", "In1": "4 Bi (1 at 2.93, 1 at 3.01 and 2 at 3.02 Å), 2 In at 3.71 Å and 4 Sr (2 at 3.80 and 2 at 3.92 Å)", "In2": "4 Bi (1 at 3.01, 2 at 3.04 and 1 at 3.21 Å), 2 Sr at 3.67 Å and 2 In at 3.71 Å", "Bi1": "3 In (1 at 3.01 and 2 at 3.04 Å) and 4 Sr (1 at 3.48 and 3 at 3.60 Å)", "Bi2": "4 In (1 at 3.01, 2 at 3.02 and 1 at 3.21 Å) and 3 Sr (2 at 3.46 and 1 at 3.59 Å)", "Bi3": "1 In at 2.93 Å, 1 Bi at 3.35 Å and 6 Sr (2 at 3.40, 2 at 3.54 and 2 at 3.63 Å)"}, "lowest_mixture_of_other_formulas": [{"formula": "SrIn2Bi2", "space_group": "P6_3/mmc", "share_of_atoms": 0.536, "formation_energy_eV_per_atom": -0.474, "structure_is_by_analogy": true}, {"formula": "Sr5In2Bi6", "space_group": "Pbam", "share_of_atoms": 0.464, "formation_energy_eV_per_atom": -0.859, "structure_is_from": "the Materials Project"}], "energy_above_that_mixture_meV_per_atom": 51}, "notes_on_the_results": {"notes": ["DFT reaches this structure both by itself and after a learned potential has taken the relaxation's first steps. No distortion of lower symmetry was looked for, except any that an order of spins or orbitals brings, so the crystal may be unstable against one.", "No moments survive from a start with parallel spins.", "It has no gap, as the valence and conduction bands overlap, by at least 0.49 eV.", "With spin–orbit coupling it has no gap, as the valence and conduction bands overlap by at least 0.41 eV. Without it there is none, as they overlap by at least 0.49 eV. The two overlaps come from different k-points, so a change in them needn't all be the coupling's."], "on_the_method": {"known_error": "On compounds with a large volume per atom in our tests, it missed measured formation enthalpies by 0.06 eV per atom and volumes by 1.7% on average. Its competing phases and elements may have used any of our builds. Put on one zero, their energies agreed within 0.13 meV per atom in nine of ten, but about one magnetic run in fifty ended in another state."}}, "run_times": {"relaxation_and_ground_state": ["The learned potential PET-MAD, first guess at the structure, which DFT may not use (14 atoms): 12 s on 4 vCPUs (AMD EPYC).", "Our DFT code, r²SCAN+rVV10 single point, 2 runs (14 atoms, 20 k-points, spin-polarised): 25 to 26 s each on 4 vCPUs (AMD EPYC).", "Our DFT code, r²SCAN+rVV10 single point, 3 runs (14 atoms): from 9 s (80 k-points, light settings) to 18 s (225 k-points) on 16 vCPUs (AMD EPYC), summing to 40 s.", "Our DFT code, r²SCAN+rVV10 relaxation, 2 runs (14 atoms): 15 s (36 k-points, 6 steps) and 54 s (108 k-points, 11 steps) on 16 vCPUs (AMD EPYC).", "Our DFT code, r²SCAN+rVV10 single point with band energies, 3 runs (14 atoms, 108 k-points): from 14 s (bands at 25 k-points) to 28 s (bands at 157 k-points) on 16 vCPUs (AMD EPYC), summing to 57 s.", "Our DFT code, r²SCAN+rVV10 single point with density of states (14 atoms, 40 k-points, 320-point k-mesh for the density of states): 23 s on 16 vCPUs (AMD EPYC).", "Our DFT code, r²SCAN+rVV10+SOC single point with density of states (14 atoms, 40 k-points, 320-point k-mesh for the density of states): 73 s on 16 vCPUs (AMD EPYC).", "Our DFT code, r²SCAN+rVV10+SOC single point with band energies (14 atoms, 40 k-points, bands at 14 k-points): 36 s on 16 vCPUs (AMD EPYC).", "Together these used 84 vCPU-minutes."]}}